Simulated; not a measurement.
{"formula": "CaTiSi2O7", "space_group": "C2", "property": "Seebeck coefficient against doping and temperature", "of": {"carriers": "holes"}, "method": {"name": "Boltzmann equation at a constant relaxation time, on r²SCAN's bands with spin–orbit coupling", "program": "The DFT code and BoltzTraP2 26.3.1", "known_error": "In our only tests with gaps over 1 eV in r²SCAN, on three oxides and TiCoSb, whose gaps reach 2.2 eV, it fell short of all 14 measured coefficients, typically by a third."}, "notes": ["BoltzTraP2 interpolated the bands from 146 k-points that symmetry leaves distinct, and misses further points near the edges by about 1 meV.", "Each mass is that of one parabolic band with as many holes and the same conductivity or Seebeck coefficient.", "The values without an axis are for grains of all orientations side by side. In so low a symmetry the axes are the conductivity's principal ones, which are found anew at each doping and temperature.", "While one sign of carrier conducts, the coefficient depends on how the relaxation time changes with energy, and not on its length. The second set of values has scattering in proportion to the density of states, which in doped crystals missed measurements by more, nearly always falling short, and sometimes had the wrong sign.", "Doping only moves the Fermi level in the static crystal's bands, which is crude at 10²¹ per cm³. Phonon drag and polarons are left out, and whether the crystal can be so doped or so heated isn't calculated.", "The remaining notes are on the crystal's structure and ground state.", "In a wide-gap oxide of Ti, V, Nb, Ta, Mo or W, the gap in r²SCAN is typically 0 to 15% below the measured edge of absorption, by our tests."], "caution": "Some of these results are doubtful; see the notes after them.", "values": {"net_doping_per_cm3": [1e+18, 1e+19, 1e+20, 1e+21], "seebeck_coefficient_microvolt_per_K": {"300 K": [657, 459, 267, 116], "600 K": [763, 565, 368, 183], "900 K": [814, 616, 418, 224]}, "seebeck_coefficient_with_scattering_by_density_of_states_microvolt_per_K": {"300 K": [585, 387, 195, 41], "600 K": [684, 486, 290, 107], "900 K": [745, 546, 349, 157]}, "seebeck_coefficient_by_axis_microvolt_per_K": {"best conducting": {"300 K": [650, 452, 260, 110], "600 K": [756, 558, 361, 176], "900 K": [805, 606, 408, 214]}, "second": {"300 K": [658, 460, 267, 103], "600 K": [757, 559, 362, 176], "900 K": [816, 618, 420, 248]}, "third": {"300 K": [689, 492, 300, 149], "600 K": [795, 597, 400, 209], "900 K": [840, 642, 444, 228]}}, "conductivity_over_relaxation_time_1e18_per_ohm_m_s": {"300 K": [0.0091, 0.091, 0.89, 7.3], "600 K": [0.0063, 0.063, 0.62, 5.4], "900 K": [0.0044, 0.044, 0.43, 4.0]}, "conductivity_over_relaxation_time_by_axis_1e18_per_ohm_m_s": {"best conducting": {"300 K": [0.018, 0.18, 1.7, 13], "600 K": [0.011, 0.11, 1.1, 9.7], "900 K": [0.0077, 0.077, 0.76, 6.9]}, "second": {"300 K": [0.0061, 0.061, 0.59, 4.5], "600 K": [0.0041, 0.041, 0.4, 3.3], "900 K": [0.0028, 0.028, 0.28, 2.6]}, "third": {"300 K": [0.0037, 0.037, 0.37, 3.8], "600 K": [0.0034, 0.034, 0.34, 3.2], "900 K": [0.0027, 0.027, 0.27, 2.5]}}, "fermi_level_below_the_valence_band_top_eV": {"300 K": [-0.13, -0.07, -0.01, 0.08], "600 K": [-0.34, -0.22, -0.1, 0.04], "900 K": [-0.57, -0.39, -0.21, -0.03]}, "conductivity_mass_in_electron_masses": {"300 K": [3.1, 3.1, 3.2, 3.9], "600 K": [4.5, 4.5, 4.6, 5.2], "900 K": [6.4, 6.4, 6.5, 7.1]}, "seebeck_mass_in_electron_masses": {"300 K": [3.5, 3.6, 3.6, 4.3], "600 K": [4.0, 4.0, 4.1, 4.1], "900 K": [4.0, 4.0, 4.0, 3.9]}, "highest_power_factor_over_relaxation_time_1e10_W_per_m_K2_s": {"300 K": 9.7, "600 K": 18, "900 K": 20}, "doping_at_that_power_factor_per_cm3": {"300 K": 1e+21, "600 K": 1e+21, "900 K": 1e+21}, "seebeck_coefficient_at_that_power_factor_microvolt_per_K": {"300 K": 116, "600 K": 183, "900 K": 224}, "gap_of_these_bands_eV": 3.52}, "structure": {"cell": {"a": 6.72, "b": 8.293, "c": 4.595, "beta": 100.71}, "sites": [["Ca", "2a", 0, 0, 0], ["Ti", "2a", 0, 0.602, 0], ["Si", "4c", 0.2143, 0.2764, 0.4229], ["O", "2b", 0, 0.2046, 0.5], ["O", "4c", 0.1246, 0.7859, 0.2725], ["O", "4c", 0.1714, 0.4449, 0.2384], ["O", "4c", 0.2207, 0.6378, 0.7932]], "relaxed_in": "r²SCAN", "starting_structure": "a calculated one from the Alexandria database"}, "ground_state": {"method": "r²SCAN", "program": "dft", "energy_above_hull_meV_per_atom": 29, "magnetic_order": "none"}, "notes_on_the_results": {"notes": ["The bands have a gap of 3.52 eV, against a gap of 3.52 eV without spin–orbit coupling.", "Within 0.3 eV of their top, the valence bands have maxima at Γ (one valley) and at a point near k = (0.6, 0.01, −0.35) (2 valleys, 0.16 eV lower). Here k is in the reciprocal axes of the conventional cell. Valleys with a barrier of under 15 meV between them count as one.", "The highest power factor is sought among the dopings of 10¹⁷ to 10²¹ per cm³ that give the coefficient the carriers' own sign, and leave the Fermi level within 0.5 eV of the gap. At 300, 600 and 900 K it is still rising at one of those limits."]}, "run_times": {"this_property": ["r²SCAN+SOC single point with band energies, 2 runs (11 atoms, 75 k-points): 25 s (bands at 97 k-points) and 27 s (bands at 69 k-points) on 16 vCPUs (Intel Xeon).", "BoltzTraP2, band interpolation and Boltzmann transport (11 atoms, 18 bands, 146 irreducible k-points): 6 s on 4 vCPUs (AMD EPYC).", "BoltzTraP2, band interpolation and search for valleys (11 atoms, 18 bands, 146 irreducible k-points): 2 s on 4 vCPUs (AMD EPYC).", "Together these used 14 vCPU-minutes."]}}